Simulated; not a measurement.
{"step": "Al(CH3CH(CH2)CH3)(Me-amd)* → Al(Me-amd)* + CH3CH(CH2)CH3*", "abbreviations": {"CH3CH(CH2)CH3": "isobutyl, C4H9", "Me-amd": "N,N'-dimethylacetamidinate, C4H9N2"}, "face": "NiAl(110)", "about": "Part of a network of reactions for the thermal atomic layer deposition of NiAl on itself. The slab was cut from the crystal at rev-vdW-DF2's lattice (a = 2.881 Å), and is 6.2 Å thick, with its lowest 50% of atoms held and Al and Ni outermost. In rev-vdW-DF2 it had the lowest surface energy of 8 endings of 5 low-index faces that aren't polar, each in its smallest cell, at chemical potentials midway between those of the film's equilibria with its two neighbouring solids. In rev-vdW-DF2's tests of this slab with Cl, CO and an adatom, a finer k-mesh than the energies' moved an energy of adsorption by up to 0.02 eV (1.2%), a wider cell (where the site was the same) by 0.01 eV (1.1%), and more held layers by 0.04 eV (2.9%), where the percentages are of those energies' mean size.", "method": "Plane-wave PAW DFT in our DFT code. rev-vdW-DF2 made the structures and vibrations, from starts that learned potentials proposed, and r²SCAN+rVV10, optB88-vdW and RPBE are single points on those structures. optB88-vdW is close kin to rev-vdW-DF2, so their agreement shows little, and RPBE has no dispersion, so it binds large fragments too weakly. A star marks what is adsorbed. Each fragment is alone in its cell on a clean face, where a film that grows is crowded and rough. Energies are electronic, with no zero-point energy unless they say so. The slab is Al56Ni56, with its lowest 56 atoms held, in a cell of 1.64 nm² by 25 Å, with a dipole correction. Its k-mesh is 2×2 shifted for structures and 3×3 for energies, which are extrapolated from a Gaussian smearing of 0.2 eV. Each energy had a search for lower electronic states. rev-vdW-DF2's also tested for a magnet, and the other methods have spin only where it found one. Wavenumbers are with the slab held still, so by the reduced mass the stretch of a bond to one of its atoms is too low, by up to about half where that atom is much the lighter. Reactants and products are each at their lowest found, and apart, from runs that aren't among those timed here. Atoms count as bonded within 1.22 times the sum of their covalent radii plus 0.1 Å, and hollows of different stacking aren't told apart.", "search": "The learned potential PET-MAD began 18 scans and 40 guesses with the bonds half made, and refined the lowest, which it also tried at 24 other places. Another learned potential climbed from 32 copies of the lowest tops. DFT tried 4 of the lowest paths, and a lower one may exist. Moves between sites and conformers are taken to be faster than the step. One calculator jumped between all these structures, which is the likely cause of any warning on its trajectory's energy.", "known_errors": ["Against 15 barriers of small molecules on Ru, Rh, Ir and NiAl, derived from measurements (three are those of functionals that match molecular beams, one of them RPBE), the mean absolute error was 0.41 eV (46% of the mean size) in rev-vdW-DF2, 0.50 (55%) in r²SCAN+rVV10, 0.35 (39%) in optB88-vdW and 0.16 (18%) in RPBE. On average rev-vdW-DF2 put the 7 from the gas 0.56 eV (77%) too low, the 5 splittings on the surface 0.29 eV (31%) too low and the 3 recombinations 0.28 eV (22%) too high. In rev-vdW-DF2, 29 differences between them of over 0.2 eV (0.87 on average) were 58% off, and 86% had the right sign. So rev-vdW-DF2 missed our pass mark (0.2 eV and 25%, with differences under 50% off and 85% right in sign). RPBE met it. Trends between faces are barely tested. No measured case had a halogen, a precursor or a large ligand, or was on Mo or a silicide.", "In all 26 whole reactions that were checked against tabulated enthalpies (of metal halides, carbonyls and RuO₄), all four methods put the way from the gaseous precursor to the film too far uphill, by a mean 1.6 to 1.9 eV a molecule (47% to 57% of the mean size). Their spread doesn't show this error, and how it's shared among the steps is unknown.", "A random 162 steps were searched again on PET-MAD alone, about three times as hard and from another seed. In rev-vdW-DF2 its top was over 0.1 eV lower (about 14% of a typical barrier) in 24, and that much higher in 11. Only 10 of the lower ones were converged saddles that lead to the products, and those were at most 0.5 eV lower.", "As a test of the program alone, VASP made r²SCAN+rVV10 single points on the same structures for 1099 steps of smaller fragments without spin. Its barriers differed from our DFT code's by a mean 0.004 eV (0.6% of their mean size), and by at most 0.03."], "outcome": "The top is a saddle that was converged on DFT's forces, with a negative curvature along its mode. DFT relaxations from its two sides gave the structures before and after it. Those could stop at 0.05 eV/Å, so either may be a shelf and no true minimum.", "top_above_the_reactants_eV": {"rev-vdW-DF2": 0.86, "r²SCAN+rVV10": 0.8, "optB88-vdW": 0.92, "RPBE": 0.78, "range": "0.14 eV, 17% of their mean size (0.12 eV without RPBE)"}, "reaction_energy_eV": {"rev-vdW-DF2": 0.69, "r²SCAN+rVV10": 0.56, "optB88-vdW": 0.8, "RPBE": 0.38, "range": "0.42 eV, 69% of their mean size (0.24 eV without RPBE)", "signs": "agree"}, "rates": {"about": "By transition-state theory, at kT/h over the highest in free energy of the top and the two sides, with no tunnelling, diffusion or count of equivalent paths. Where two fragments meet, a constant is per site, and is to be multiplied by both coverages. The adsorbate's atoms vibrate harmonically on a rigid slab, with imaginary modes and those under 50 cm⁻¹ raised to that, which understates the entropy of what is loosely bound.", "°C": [200, 300, 400], "forward": {"rev-vdW-DF2_zero_point_change_to_the_top_eV": -0.06, "rev-vdW-DF2_prefactor_over_the_top_at_300_°C_per_s": "2.3e+13", "log10_rate_constant_per_s": {"rev-vdW-DF2": [4.8, 6.3, 7.4], "r²SCAN+rVV10": [5.5, 6.9, 7.9], "optB88-vdW": [4.2, 5.8, 7.0], "RPBE": [5.6, 7.0, 8.0], "range": [1.4, 1.2, 1.0], "range_without_RPBE": [1.3, 1.1, 0.9]}}, "backward": {"rev-vdW-DF2_zero_point_change_to_the_top_eV": -0.01, "rev-vdW-DF2_prefactor_over_the_top_at_300_°C_per_s": "1.0e+12", "log10_rate_constant_per_s": {"rev-vdW-DF2": [10.3, 10.6, 10.8], "r²SCAN+rVV10": [9.6, 10.0, 10.3], "optB88-vdW": [10.8, 11.0, 11.2], "RPBE": [7.8, 8.5, 9.0], "range": [3.0, 2.5, 2.2], "range_without_RPBE": [1.2, 1.0, 0.9]}}}, "in_rev-vdW-DF2": {"apart": {"Al(CH3CH(CH2)CH3)(Me-amd)*": "Al to 1 Al and 1 Ni; N to 1 Al", "Al(Me-amd)*": "Al to 2 Al and 2 Ni", "CH3CH(CH2)CH3*": "C to 1 Al and 1 Ni"}, "along_the_path": {"before": {"eV_against_the_top_on_the_structures_mesh": -0.83, "parting_Al1–C2_Å": 1.98, "bonded": "Al to 1 Al and 1 Ni; N to 1 Al"}, "top": {"eV_against_the_top_on_the_structures_mesh": 0.0, "parting_Al1–C2_Å": 3.06, "bonded": "Al to 2 Al and 2 Ni; C to 1 Al"}, "after": {"eV_against_the_top_on_the_structures_mesh": -0.04, "parting_Al1–C2_Å": 3.37, "bonded": "Al to 2 Al and 2 Ni; C to 1 Al and 1 Ni; H to 1 Ni"}}, "at_the_top": {"bonds_to_the_slab_Å": {"Al1–Ni(s)": [2.4, 2.46], "Al1–Al(s)": [2.79, 2.79], "C2–Al(s)": [2.1]}, "own_bonds_Å": {"C2–C5": 1.54, "C5–C7": 1.53, "C5–C11": 1.53, "Al1–N19": 1.92, "C15–N19": 1.44, "Al1–C20": 2.36, "N19–C20": 1.34, "C20–C21": 1.49, "Al1–N25": 1.94, "C20–N25": 1.34, "N25–C26": 1.45}, "bader_charge_e": 0.18, "bader_charges_e": {"Al1": 1.72, "C2": -0.64, "C5": 0.07, "C7": 0.02, "C11": 0.02, "C15": 0.37, "N19": -1.37, "C20": 0.98, "C21": 0.01, "N25": -1.36, "C26": 0.36}, "work_function_eV": {"clean": 4.87, "with_it": 3.71}, "d_band_centre_of_the_bonded_atoms_when_clean_eV": -1.54, "largest_move_of_a_slab_atom_Å": 0.18, "wavenumbers_cm-1": "62i 31 41 50 59 67 70 80 90 94 107 115 134 144 160 198 208 228 241 260 272 291 311 360 398 494 500 551 558 577 585 797 802 892 918 929 937 985 1010 1043 1062 1086 1106 1123 1136 1138 1145 1167 1252 1281 1290 1340 1348 1348 1362 1382 1400 1419 1424 1425 1429 1438 1440 1442 1442 1446 1448 1494 1515 2640 2771 2884 2898 2900 2908 2914 2946 2953 2954 2965 2976 2985 2989 2991 2991 3007 3059", "structure_Å": "Al1 0.00 0.00 1.82; C2 -1.51 2.65 2.06; H3 -1.31 3.74 1.85; H4 -0.66 2.40 2.72; C5 -2.83 2.57 2.83; H6 -3.67 2.67 2.10; C7 -3.01 1.22 3.53; H8 -2.95 0.38 2.82; H9 -2.23 1.07 4.29; H10 -3.99 1.16 4.03; C11 -2.96 3.72 3.83; H12 -2.15 3.68 4.57; H13 -2.90 4.70 3.32; H14 -3.92 3.68 4.37; C15 -1.14 -2.22 3.82; H16 -1.74 -2.01 4.72; H17 -1.84 -2.53 3.03; H18 -0.48 -3.08 4.04; N19 -0.41 -1.07 3.37; C20 0.51 -0.41 4.08; C21 0.94 -0.81 5.46; H22 1.46 -1.78 5.42; H23 1.62 -0.06 5.90; H24 0.06 -0.94 6.10; N25 1.00 0.61 3.37; C26 2.08 1.48 3.77; H27 1.79 2.15 4.60; H28 2.37 2.10 2.91; H29 2.98 0.91 4.08; Al(s) -1.41 1.74 0.16; Al(s) 1.08 -1.71 -0.09; Ni(s) 1.02 0.80 -0.20; Ni(s) -1.27 -0.76 -0.14"}}, "notes": ["Whatever has over nine atoms other than H is in a wider cell than the rest. Each energy is taken against its own cell's clean slab."], "run_times": ["a search for a fragment's poses with the learned potential PET-MAD (141 atoms): 1,056 s on 16 vCPUs (AMD EPYC).", "a search for a step's saddles with the learned potential PET-MAD (141 atoms): 2,680 s on 16 vCPUs (Intel Xeon).", "rev-vdW-DF2 search for a saddle and its ends in our DFT code, with the learned potential PET-MAD choosing the steps, 2 runs (141 atoms): 1,299 to 2,067 s each on 16 vCPUs (Intel Xeon).", "rev-vdW-DF2 relaxation of a slab in our DFT code (112 atoms): 39 s on 16 vCPUs (AMD EPYC).", "rev-vdW-DF2 single point on a slab in our DFT code, with a search for lower electronic states, 3 runs (112 to 141 atoms): 30 to 535 s each on 16 vCPUs (AMD EPYC).", "r²SCAN+rVV10 single point on a slab in our DFT code, with a search for lower electronic states, 2 runs (112 to 141 atoms): 181 to 464 s each on 16 vCPUs (AMD EPYC, Intel Xeon).", "optB88-vdW single point on a slab in our DFT code, with a search for lower electronic states, 2 runs (112 to 141 atoms): 49 to 112 s each on 16 vCPUs (AMD EPYC).", "RPBE single point on a slab in our DFT code, with a search for lower electronic states, 2 runs (112 to 141 atoms): 39 to 280 s each on 16 vCPUs (AMD EPYC, Intel Xeon).", "searches for saddles and their ends with a learned potential, and not DFT (141 atoms): 24 s on one shared H100.", "rev-vdW-DF2 force constants of an adsorbate by finite differences in our DFT code, 5 runs (141 atoms): 895 to 1,735 s each on 16 vCPUs (AMD EPYC, Intel Xeon)."]}